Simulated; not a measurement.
{"formula": "Sr2BN2F", "space_group": "Pnma", "property": "point defect", "of": {"defect": "O on F's site"}, "method": {"name": "HSE06 supercell at one k-point, with the atoms held where r²SCAN left them after a search in PBEsol, and corrected for its size", "program": "VASP 6.6.1, with our DFT code for the band gap and the permittivities, and pydefect 0.10.1 for the correction", "known_error": "Only two deep acceptors' levels were checked, which were 0.06 and 0.13 eV deeper than measured; it binds localised holes less deeply than our study in r²SCAN, by up to 2 eV in the widest gaps."}, "notes": ["Charges from +1 to −1 were calculated, in a supercell of 72 atoms whose images lie 9.9 Å apart. There, at one mean-value k-point, away from Γ, VASP relaxed eight defect structures with PBEsol, and then, with r²SCAN, the best at each charge that the defect held. A relaxation stops, often at its first step in the second functional, once it is predicted to gain under 4 meV more in the first or 8 meV in the second, and that gain is counted. One that runs out of steps may have up to 50 meV left. The size correction (after Kumagai and Oba) uses a static permittivity of 9.4 to 10.4 by axis.", "Only the nearest neighbours are listed, so longer bonds may be left out.", "The remaining notes are on the crystal's structure and ground state.", "The gap in r²SCAN is typically 20 to 30% too narrow, by our tests."], "caution": "Some of these results are doubtful; see the notes after them.", "structure": {"cell": {"a": 9.865, "b": 3.908, "c": 10.197}, "sites": [["Sr", "4c", 0.0262, 0.25, 0.1616], ["Sr", "4c", 0.1767, 0.25, 0.5201], ["B", "4c", 0.2289, 0.25, 0.8276], ["N", "4c", 0.1472, 0.25, 0.9337], ["N", "4c", 0.3173, 0.25, 0.7293], ["F", "4c", 0.4538, 0.25, 0.1005]], "relaxed_in": "r²SCAN", "starting_structure": "a measured one from the Crystallography Open Database"}, "values": {"host_band_gap_eV": 3.74, "stable_charges": [0, -1], "further_charges_may_be_stable": true, "transition_levels": [{"charges": "0/-1", "above_valence_band_eV": null, "below_conduction_band_eV": null}]}, "ground_state": {"method": "r²SCAN", "program": "our DFT code", "energy_above_hull_meV_per_atom": 0, "magnetic_order": "none"}, "notes_on_the_results": {"notes": ["VASP then ran HSE06 on two of the defect's structures and on the perfect cell, with the atoms held. Those are the states that were stable in r²SCAN or might become so, and the hybrid hasn't tested any other charge. The valence-band top is the perfect cell's highest level, moved by r²SCAN's step from its k-point to the true top, and the gap of 3.7 eV is HSE06's by our DFT code.", "As the Fermi level rises through the gap, the defect's charge goes from 0 to −1. (0/−1) isn't settled: at a charge of 0, the study in r²SCAN, with self-interaction taken out, traps its hole, and the hybrid binds it less than that study does, and by under 0.6 eV if at all, on a structure from that study. It isn't known whether the defect can turn positive.", "Counting from the valence-band top, the study from r²SCAN's energies, in the same gap, has (0/−1) at 0.61 eV. That study's energy at a charge of 0 isn't plain r²SCAN's, whose self-interaction tends to spread a carrier. The trapped hole's energy is taken from its orbital, as calculated in the same structure without that carrier.", "At a charge of −1, it has 4 Sr at 2.35 to 2.41 Å and 2 F at 3.09 Å, where F had 4 Sr at 2.48 to 2.53 Å and 2 F at 2.97 Å.", "In HSE06 some of the charge is in a band at a charge of 0, so that state is left out.", "With self-interaction taken out, the study in r²SCAN traps a hole 0.61 eV from the valence-band top, at a charge of 0. Methods can differ by half an eV or more on such a carrier, even on one structure.", "These further numbers aren't settled. A state at a charge of 0 isn't counted, since some of the charge is in a band. If it is counted, then by HSE06's own states, at 0 and −1, (0/−1) lies 0.14 eV above the valence-band top. The energy of so spread a hole depends on the cell. At its one k-point, the perfect crystal's highest filled level lies 0.16 eV below the valence-band top, and the hole gains up to 0.11 eV by exchange with itself.", "No starting structure put a second hole into the first one's distortion, so a state with two may lie lower than any here, which would deepen its level or add one.", "HSE06 often makes so wide a gap too narrow, by a few tenths of an eV or, in the widest, by over 2 eV, so levels may lie further from one edge or both than is given, and one just inside the true gap may be missed."]}, "run_times": {"this_property": ["Our DFT code, r²SCAN single point (24 atoms, 24 k-points): 14 s on 4 vCPUs (AMD EPYC).", "Our DFT code, HSE06 single point (24 atoms, 12 k-points): 58 s on 16 vCPUs (AMD EPYC).", "Our DFT code, r²SCAN single point with band energies (24 atoms, 48 k-points, bands at 4 k-points): 24 s on 4 vCPUs (AMD EPYC).", "Our DFT code, r²SCAN DFPT Γ-point phonons, permittivity and Born charges with their ground state (24 atoms, 24 k-points, further k-points of its own for the field's response): 51 s on 16 vCPUs (AMD EPYC).", "pydefect, finite-size charge corrections, 15 runs: 2 to 8 s each on 4 vCPUs (AMD EPYC), summing to 53 s.", "Its runs, timed or not, include those on the perfect crystal, and the semilocal search for the defect's structures."]}}